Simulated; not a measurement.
{"title": "HF splitting its H–F bond, from starts over SnF and O, on fluorinated rutile SnO₂(110), with 4.7 terminal F and 4.7 bridging F per nm²", "sort": "a cation's further halogenation", "process": "chemical etching, by neutral molecules or atoms in a vacuum, with no ions, light or solvent", "equation": "*SnF + HF(g) → *SnF–F + H (on 1 O)", "notation": "A star marks an atom that is bound to the rest of the solid, a dot a dangling bond, and (g) one molecule or atom in the gas. A cation is written with every halogen that touches it, shared ones included, and without its other anions, so that isn't its valence.", "surface": "fluorinated rutile SnO₂(110), with 4.7 terminal F and 4.7 bridging F per nm².", "molecules": ["HF, hydrogen fluoride"], "series": [{"series": "A molecule parts over two of the surface's atoms (the proton's relay: none; the surface: fluorinated rutile SnO₂(110), with 4.7 terminal F and 4.7 bridging F per nm²; the site: 1; the cation's halogens: F; the atoms to which its halves are drawn: Sn and O)", "what_changes": "the etchant", "here": "HF"}, {"series": "A molecule parts over two of the surface's atoms (the etchant: HF; the surface: fluorinated rutile SnO₂(110), with 4.7 terminal F and 4.7 bridging F per nm²; the site: 1; the cation's halogens: F; the atoms to which its halves are drawn: Sn and O)", "what_changes": "the proton's relay", "here": "none"}, {"series": "A molecule parts over two of the surface's atoms (the etchant: HF; the proton's relay: none; the cation's halogens: F; the atoms to which its halves are drawn: a cation and O)", "what_changes": "the surface and its site", "here": "fluorinated rutile SnO₂(110), with 4.7 terminal F and 4.7 bridging F per nm²; site 1, Sn and O"}], "method": {"slab": "The slab was cut from the bulk crystal, with 4 trilayers, of which the lowest 2 are held. Some of the top layer's O were each exchanged for two F, at places that were sought with the learned potential PET-MAD and ranked in r²SCAN+rVV10. Its back has the same ending, which is held too. For this record DFT relaxed all but the 78 held atoms of the slab's 156 (Sn₄₈O₈₄F₂₄), in a periodic cell of 11.71 by 11.71 Å at 70° (1.29 nm²) that is 30 Å high. The cell's sides and the held atoms' places were set beforehand, with our DFT code, another plane-wave PAW code.", "dft": "Plane-wave PAW DFT in VASP 6.6.1, with a cutoff of 500 eV, the Γ point alone, Gaussian smearing of 0.01 eV and a dipole correction. Each gas is one molecule in a box, at the same cutoff. The PAW datasets are VASP's F_GW_new, H_GW, O_GW_new and Sn_d, whose projectors are applied in real space on slabs. Structures were converged on r²SCAN+rVV10's own forces, to 0.03 eV/Å unless a doubt says otherwise, by our optimiser, in which a learned potential only chooses the next point. Each energy is then a single point from a fresh start, with its total moment held at a whole number. Where a closed shell on a slab had orbitals that polarise easily, or a narrow gap, a start with opposed moments was tried too, and a triplet if that won, if the gap was narrow or, in r²SCAN+rVV10, if one atom had filled and empty levels close together. A molecule with a small gap was tried at other total moments. Other methods began from r²SCAN+rVV10's moments, and on a slab kept an open shell's total. The lowest state is given, and that search can miss a lower one. The values in HSE06-D3(BJ), rev-vdW-DF2 and RPBE are such single points on r²SCAN+rVV10's structures, and not those methods' own minima or saddles. RPBE has no dispersion term, so can put a state that dispersion binds, as it does a large adsorbed molecule, far too high. Short launches in RPBE start each run, seed its spins, and print the charges of r²SCAN+rVV10's orbitals, which they then hold still. Their energies and forces, of which VASP can warn, aren't used. HSE06's exact exchange is on VASP's coarser grid (PRECFOCK = Fast), which by an estimate puts about 1% of such cases off by 0.02 to 0.05 eV, or over 10% of a small value.", "search": "Paths were searched with the potential PET-MAD (PET-MAD-S 1.6, learned from r²SCAN without spin), with D3(BJ) added. From 5 choices of reacting atoms it relaxed 100 poses with the bonds half made, tried to climb from 6 of them to saddles, and drove the bonds from 26 other starts, and found 9 paths, repeats included. 3 of the lowest paths were then tried in DFT. The record gives one that runs downhill from the gas if there is one, and otherwise the lowest, preferring those without side reactions. Each saddle has a negative curvature in DFT, and was followed down on both sides. A lower path, or another reaction altogether, may exist. Any barrier between the gas and the path's start wasn't searched for in DFT. Beside those counts, a second search from 26 new starts, with another learned potential, offered DFT one further path.", "zero_point_terms": "They are harmonic, from the vibrations of 11 atoms at and around the reacting bonds, with all the others held. DFT's are from central differences of 0.03 Å, which soften the turning of an X–H, so that a free H₂'s or HF's reads up to about 200i cm⁻¹. "}, "known_errors": ["This sort of step hasn't been checked against measurements. Where 17 saddles from the same search were set against experiments, mostly for small molecules on silicon and metals, r²SCAN+rVV10's energy from the gas was off by 0.38 eV on average (70% of their mean size), and too low in 16. These checks, and any counts of repeated searches, are from calculations in our DFT code, another code. The quickest 26 of 28 steps that were searched afresh in both codes had the same sort of outcome, though in one a search found only a part of the path. Their r²SCAN+rVV10 barriers and other energies differed by a mean 0.018 eV (under 2%), and by at most 0.05 eV but for two reaction energies (0.13 and 0.28 eV), whose searches probably found different products. The other 2 weren't compared.", "In a random 44 steps with a whole barrier, a harder search from another seed moved that by a mean 0.04 eV (3%), and lowered no highest saddle by over 0.05 eV, but in two it found only a barrier 0.3 or 0.5 eV (5 or 48%) higher. Of eight with a partial or stray path, it lowered one by 1.05 eV (75% of those barriers' mean). Of 11 with no barrier, it gave a saddle in one. ", "Energies are electronic ones, extrapolated to no smearing, with no zero-point, thermal or entropy terms and no spin–orbit coupling. They hold for this slab and coverage, and the slab's size wasn't varied for this case."], "doubts": ["Binding on this face changes with the number of layers. On the bare slab, split water is bound about 0.1 eV (6%) more weakly than with five or six."], "reacting_bonds": {"mechanism_searched": "The molecule's F goes to Sn. Its H is drawn towards O, but may end elsewhere.", "site_and_mechanism": "over two bonded atoms", "bonds_to_form": ["Sn139–F157"], "bonds_to_break": ["F157–H158"], "pairs_that_the_search_drew_together": ["O121–H158"], "bonds_free_to_break_or_stay": ["Sn139–O121"]}, "outcome": "One saddle was found on the path.", "values": [{"quantity": "barrier", "definition": "The energy of the saddle less that of the path's start.", "eV": {"r²SCAN+rVV10": 1.58, "HSE06-D3(BJ)": 1.8, "rev-vdW-DF2": 1.55, "RPBE": 1.94}, "agreement": "The slab's 3 methods with dispersion span 0.25 eV, or 16% of r²SCAN+rVV10's value.", "zero_point_term_to_add_eV": {"r²SCAN+rVV10": -0.06}}, {"quantity": "saddle's energy from the gas", "definition": "The energy of the saddle less that of the reactants apart. It's negative where the saddle lies below the gas's level.", "eV": {"r²SCAN+rVV10": 1.09, "HSE06-D3(BJ)": 1.42, "rev-vdW-DF2": 1.2, "RPBE": 1.94}, "agreement": "The slab's 3 methods with dispersion agree on the sign, and span 0.33 eV, or 30% of r²SCAN+rVV10's value. RPBE, without dispersion, has the same sign as r²SCAN+rVV10.", "zero_point_term_to_add_eV": {"r²SCAN+rVV10": 0.02}}, {"quantity": "reverse barrier", "definition": "The energy of the saddle less that of the path's end.", "eV": {"r²SCAN+rVV10": 0.1, "HSE06-D3(BJ)": 0.13, "rev-vdW-DF2": 0.05, "RPBE": 0.02}, "agreement": "The slab's 3 methods with dispersion span 0.08 eV.", "zero_point_term_to_add_eV": {"r²SCAN+rVV10": -0.1}}, {"quantity": "adsorption energy", "definition": "The energy of the path's start less that of the reactants apart. It's negative where the gas binds, before it reacts. Only places near the reacting sites were searched.", "eV": {"r²SCAN+rVV10": -0.49, "HSE06-D3(BJ)": -0.38, "rev-vdW-DF2": -0.34, "RPBE": 0.01}, "agreement": "The slab's 3 methods with dispersion agree on the sign, and span 0.15 eV, or 31% of r²SCAN+rVV10's value.", "zero_point_term_to_add_eV": {"r²SCAN+rVV10": 0.08}}, {"quantity": "reaction energy", "definition": "The energy of the path's end less that of the reactants apart. It's negative where the step releases energy. The product is the minimum in which this path ends, and may not be the lowest.", "eV": {"r²SCAN+rVV10": 0.99, "HSE06-D3(BJ)": 1.29, "rev-vdW-DF2": 1.16, "RPBE": 1.92}, "agreement": "The slab's 3 methods with dispersion agree on the sign, and span 0.30 eV, or 30% of r²SCAN+rVV10's value. RPBE, without dispersion, has the same sign as r²SCAN+rVV10.", "zero_point_term_to_add_eV": {"r²SCAN+rVV10": 0.12}}], "rate_constants": {"about": "log₁₀ of rates in s⁻¹ over one saddle at one site, by harmonic transition-state theory. Each takes its method's energies, and r²SCAN+rVV10's quantum vibrations of the atoms that the zero-point terms cover, with those under 50 cm⁻¹ raised to that. The spread is that of the methods with dispersion. It isn't the whole error, since tunnelling, other paths, anharmonic motion and the other atoms' entropy are left out. None is given where a barrier is too low for the theory, or from a molecule that the method binds by under 3kT. They haven't been checked against measurements, and aren't rates of growth or etching.", "tables": [{"of": "From the gas over the saddle. It's for a free site and an ideal gas at 1 Torr, and holds while adsorbed molecules mostly desorb again. None is given where they would mostly fill the site.", "rates": [{"celsius": 25, "log10_per_second": {"r²SCAN+rVV10": -16.5, "HSE06-D3(BJ)": -22.0, "rev-vdW-DF2": -18.4, "RPBE": -30.9}, "spread_in_decades": 5.5}, {"celsius": 250, "log10_per_second": {"r²SCAN+rVV10": -8.7, "HSE06-D3(BJ)": -11.9, "rev-vdW-DF2": -9.8, "RPBE": -16.9}, "spread_in_decades": 3.2}, {"celsius": 600, "log10_per_second": {"r²SCAN+rVV10": -4.5, "HSE06-D3(BJ)": -6.4, "rev-vdW-DF2": -5.1, "RPBE": -9.4}, "spread_in_decades": 1.9}]}, {"of": "From the path's start over the saddle. The molecule can desorb instead, so this doesn't rank gases by how readily they react.", "rates": [{"celsius": 25, "log10_per_second": {"r²SCAN+rVV10": -13.9, "HSE06-D3(BJ)": -17.6, "rev-vdW-DF2": -13.3, "RPBE": null}, "spread_in_decades": 4.3}, {"celsius": 250, "log10_per_second": {"r²SCAN+rVV10": -3.0, "HSE06-D3(BJ)": -5.1, "rev-vdW-DF2": -2.6, "RPBE": null}, "spread_in_decades": 2.5}, {"celsius": 600, "log10_per_second": {"r²SCAN+rVV10": 2.8, "HSE06-D3(BJ)": 1.5, "rev-vdW-DF2": 3.0, "RPBE": null}, "spread_in_decades": 1.5}]}]}, "notes": ["A separate search over sites and conformers found no product of this equation alone that lies more than 0.05 eV below this path's."], "states": {"about": "All of these are r²SCAN+rVV10's, unless a key names another method. An atom's number is its place in the cell, and a bonded neighbour is any atom within about 1.3 times the sum of the covalent radii, which at a saddle can be a mere contact. Energies count from the surface before the step, with any arriving gas far away. An imaginary wavenumber is from DFT's curvature along a direction that the optimiser's model gave, so its size is roughly a lower limit. Stiff vibrations are the harmonic ones above 1300 cm⁻¹, of the atoms around the reacting bonds alone. A slab's gap and edges are those of the whole thin slab at its k-points, surface states and underside included, so they aren't the material's own. Where a molecule has no bound empty level, its LUMO is a state of its box. The dipole is the whole cell's, and is positive where its positive end is on top. Bader's charges are from VASP's smooth valence density, in basins that critic2 found, and in tests lay up to 0.23 e from those of our DFT code (about 6% of Si's, and 10% of H's). ", "in_order": [{"state": "the surface before the step", "is": "a minimum", "lengths_Å": {"Sn139–O121": 2.09}, "bonded_neighbours_Å": {"O121": "Sn135 2.02, Sn144 2.09, Sn139 2.09", "Sn139": "F151 1.90, O127 2.09, O123 2.09, O121 2.09, O131 2.09, O109 2.09"}, "bader_charges_e": {"O121": -1.27, "Sn139": 2.61}, "gap_eV": {"r²SCAN+rVV10": 2.16, "HSE06-D3(BJ)": 3.25}, "band_edges_from_the_vacuum_eV": {"r²SCAN+rVV10": {"highest_filled": -9.97, "lowest_empty": -7.81}, "HSE06-D3(BJ)": {"highest_filled": -10.97, "lowest_empty": -7.72}}, "dipole_e_Å": -0.04}, {"state": "the arriving gas", "is": "a molecule of HF", "lengths_Å": {"F157–H158": 0.92}, "stiff_vibrations_per_cm": [4055], "bonded_neighbours_Å": {"F157": "H158 0.92", "H158": "F157 0.92"}, "bader_charges_e": {"F157": -0.77, "H158": 0.77}, "homo_lumo_gap_eV": {"r²SCAN+rVV10": 9.72, "HSE06-D3(BJ)": 10.73}}, {"state": "the path's start", "is": "a minimum", "energy_eV": -0.49, "lengths_Å": {"Sn139–F157": 3.78, "F157–H158": 0.94, "O121–H158": 2.77, "Sn139–O121": 2.09}, "stiff_vibrations_per_cm": [3665], "bonded_neighbours_Å": {"O121": "Sn135 2.02, Sn144 2.08, Sn139 2.09", "Sn139": "F151 1.91, O123 2.09, O109 2.09, O127 2.09, O121 2.09, O131 2.10", "F157": "H158 0.94", "H158": "F157 0.94"}, "bader_charges_e": {"O121": -1.27, "Sn139": 2.62, "F157": -0.8, "H158": 0.8, "sum over the atoms from the gas": -0.01}, "gap_eV": {"r²SCAN+rVV10": 2.17, "HSE06-D3(BJ)": 3.26}, "dipole_e_Å": -0.05}, {"state": "the saddle", "is": "a saddle", "energy_eV": 1.09, "lengths_Å": {"Sn139–F157": 2.09, "F157–H158": 1.13, "O121–H158": 1.25, "Sn139–O121": 2.4}, "angles_deg": {"H158–F157–Sn139": 84, "O121–Sn139–F157": 60}, "imaginary_wavenumber_per_cm": 384, "stiff_vibrations_per_cm": [1715], "bonded_neighbours_Å": {"O121": "H158 1.25, Sn135 2.05, Sn144 2.13, Sn139 2.40", "Sn139": "O131 2.07, O127 2.07, O123 2.10, O109 2.11, O121 2.40, F151 2.07, F157 2.09", "F157": "H158 1.13, Sn139 2.09", "H158": "F157 1.13, O121 1.25"}, "bader_charges_e": {"O121": -1.29, "Sn139": 2.61, "F157": -0.7, "H158": 0.69, "sum over the atoms from the gas": -0.02}, "gap_eV": {"r²SCAN+rVV10": 2.15, "HSE06-D3(BJ)": 3.23}, "dipole_e_Å": 0.15, "other_bonds_since_the_reactants": "Sn134–F151 formed"}, {"state": "the path's end", "is": "a minimum", "energy_eV": 0.99, "lengths_Å": {"Sn139–F157": 1.96, "F157–H158": 1.54, "O121–H158": 1.02, "Sn139–O121": 2.51}, "stiff_vibrations_per_cm": [2864], "bonded_neighbours_Å": {"O121": "H158 1.02, Sn135 2.06, Sn144 2.15, Sn139 2.51", "Sn139": "F157 1.96, F151 2.14, O127 2.05, O131 2.08, O123 2.12, O109 2.13, O121 2.51", "F157": "Sn139 1.96", "H158": "O121 1.02"}, "bader_charges_e": {"O121": -1.32, "Sn139": 2.61, "F157": -0.69, "H158": 0.7, "sum over the atoms from the gas": 0.02}, "gap_eV": {"r²SCAN+rVV10": 2.16, "HSE06-D3(BJ)": 3.25}, "dipole_e_Å": 0.12, "other_bonds_since_the_reactants": "Sn134–F151 formed"}]}, "structures": {"about": "Positions in Å of the reacting groups and the atoms that hold them, with the vacuum along +z. The minima and saddles are r²SCAN+rVV10's. The slab is periodic in its plane, so two bonded atoms may be printed a cell apart.", "the path's start": "O109 7.16 0.93 16.07; O121 9.23 0.75 18.04; O123 6.63 -1.09 18.06; O127 5.08 1.10 18.04; O131 7.72 2.94 18.05; Sn135 10.39 -0.91 18.05; Sn139 7.16 0.92 18.16; Sn144 9.78 2.75 18.14; F151 7.12 1.02 20.06; F157 9.73 0.15 20.82; H158 9.63 1.08 20.76", "the saddle": "O109 7.21 0.91 16.10; O121 9.27 0.75 18.29; O123 6.60 -1.02 18.13; O127 4.93 0.99 17.52; O131 7.68 2.96 18.07; Sn135 10.42 -0.91 17.94; Sn139 6.89 1.05 18.18; Sn144 9.77 2.82 18.17; F151 5.62 1.99 19.53; F157 7.80 0.67 20.02; H158 8.76 0.68 19.43", "the path's end": "O109 7.22 0.91 16.12; O121 9.33 0.75 18.29; O123 6.59 -1.04 18.09; O127 4.93 0.99 17.51; O131 7.68 2.96 18.09; Sn135 10.45 -0.95 17.92; Sn139 6.84 1.06 18.22; Sn144 9.76 2.86 18.16; F151 5.47 2.07 19.51; F157 7.64 0.70 19.97; H158 9.00 0.69 19.26"}, "run_times": ["search for the step's paths with the learned potential PET-MAD and D3(BJ) (158 atoms): 7,448 s on 16 vCPUs (AMD EPYC).", "starts for a second search with the learned potential PET-MAD and D3(BJ) (158 atoms): 358 s on 8 vCPUs (AMD EPYC).", "searches for saddles and their ends with a learned potential, and not DFT (158 atoms): 52 s on one shared H100.", "single points on a second search's paths with the learned potential PET-MAD and D3(BJ) (158 atoms): 87 s on 4 vCPUs (AMD EPYC).", "r²SCAN+rVV10 relaxation in VASP, with the learned potential PET-MAD choosing the steps, 5 runs (156 to 158 atoms): 869 to 2,207 s each on 32 vCPUs (AMD EPYC, Intel Xeon).", "r²SCAN+rVV10 single point in VASP, after a rough start in RPBE, 8 runs (156 to 158 atoms): 358 to 555 s each on 32 vCPUs (AMD EPYC, Intel Xeon).", "r²SCAN+rVV10 relaxation of a molecule in VASP, with the learned potential PET-MAD choosing the steps (2 atoms): 112 s on 8 vCPUs (AMD EPYC).", "r²SCAN+rVV10 single point of a molecule in VASP, after a rough start in RPBE (2 atoms): 94 s on 8 vCPUs (AMD EPYC).", "r²SCAN+rVV10 search for saddles and their ends in VASP, with the learned potential PET-MAD choosing the steps (158 atoms): 8,441 s on 32 vCPUs (AMD EPYC).", "search for the lowest product with the learned potential PET-MAD and D3(BJ) (158 atoms): 741 s on 16 vCPUs (AMD EPYC).", "rev-vdW-DF2 single point of a molecule in VASP, after a rough start in RPBE (2 atoms): 34 s on 8 vCPUs (AMD EPYC).", "RPBE single point of a molecule in VASP, after a rough start in RPBE (2 atoms): 20 s on 8 vCPUs (AMD EPYC).", "HSE06-D3(BJ) single point of a molecule in VASP, after a rough start in RPBE (2 atoms): 30 s on 8 vCPUs (AMD EPYC).", "rev-vdW-DF2 single point in VASP, after a rough start in RPBE, 4 runs (156 to 158 atoms): 394 to 568 s each on 16 vCPUs (AMD EPYC, Intel Xeon).", "RPBE single point in VASP, after a rough start in RPBE, 4 runs (156 to 158 atoms): 374 to 507 s each on 16 vCPUs (AMD EPYC, Intel Xeon).", "HSE06-D3(BJ) single point in VASP, after a rough start in RPBE, 4 runs (156 to 158 atoms): 1,664 to 3,578 s each on 32 vCPUs (AMD EPYC, Intel Xeon).", "r²SCAN+rVV10 force constants by finite differences in VASP, 4 runs (156 to 158 atoms): 9,426 to 13,726 s each on 32 vCPUs (AMD EPYC, Intel Xeon).", "r²SCAN+rVV10 force constants by finite differences in VASP (2 atoms): 263 s on 8 vCPUs (AMD EPYC)."]}